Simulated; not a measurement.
{"formula": "La2YInN", "space_group": "P4/mmm", "property": "relaxed structure and formation energy", "method": {"name": "r²SCAN+rVV10", "program": "dft"}, "notes": ["A learned potential took the relaxation's first steps, and DFT finished it. No distortion of lower symmetry was looked for, except any that an order of spins or orbitals brings, so the crystal may be unstable against one.", "The hull is built from a list of measured and predicted phases of these elements, in the same method. Most of those were relaxed by a learned potential and then loosely by DFT, which in a few left the potential's cell as it was.", "In our tests the cohesive energies of 22 transition metals missed by 0.4 eV per atom on average, and a compound carries its elements' errors in proportion.", "The states at the Fermi level are averaged over about 0.1 eV.", "Our list of phases has no other structure of this formula, so none was compared."], "values": {"formation_energy_eV_per_atom": -1.077, "energy_above_hull_meV_per_atom": 38, "cohesive_energy_eV_per_atom": 5.13, "band_gap_eV": 0.0, "states_at_fermi_level_per_eV_per_atom": 0.42, "unenhanced_sommerfeld_coefficient_mJ_per_K2_per_mol_of_atoms": 1.0, "density_g_per_cm3": 6.5, "volume_Å3_per_atom": 25.33, "magnetic_order": "none", "dimensions_of_bonding": 3, "is_polar": false, "nearest_neighbours_Å": {"Y–N": 2.42, "La–N": 2.56, "La–In": 3.52}, "neighbours": {"La": "2 N at 2.56 Å (180° apart), 4 Y at 3.52 Å, 4 In at 3.52 Å and 4 La at 3.61 Å", "Y": "2 N at 2.42 Å (180° apart), 8 La at 3.52 Å and 4 In at 3.61 Å", "In": "8 La at 3.52 Å and 4 Y at 3.61 Å [cuboctahedron]", "N": "2 Y at 2.42 Å and 4 La at 2.56 Å [NY₂La₄ octahedron]"}, "lowest_mixture_of_other_formulas": [{"formula": "La3InN", "space_group": "Pm-3m", "share_of_atoms": 0.667, "formation_energy_eV_per_atom": -1.064, "structure_is_from": "the Materials Project"}, {"formula": "Y3InN", "space_group": "Pm-3m", "share_of_atoms": 0.333, "formation_energy_eV_per_atom": -1.217, "structure_is_by_analogy": true}], "energy_above_that_mixture_meV_per_atom": 38}, "structure": {"cell": {"a": 5.111, "c": 4.848}, "sites": [["La", "2e", 0, 0.5, 0.5], ["Y", "1a", 0, 0, 0], ["In", "1c", 0.5, 0.5, 0], ["N", "1b", 0, 0, 0.5]], "relaxed_in": "r²SCAN+rVV10", "before_relaxation": {"source": "a calculated one from the Alexandria database", "space_group": "P4/mmm", "cell": {"a": 5.133, "c": 4.884}, "sites": [["La", "2e", 0, 0.5, 0.5], ["Y", "1a", 0, 0, 0], ["In", "1c", 0.5, 0.5, 0], ["N", "1b", 0, 0, 0.5]]}}, "notes_on_the_results": {"notes": ["The formation energy is relative to double hcp La, hcp Y (ferromagnetic in r²SCAN+rVV10, unlike the real metal; the moments lower that metal by about 40 meV per Y atom), fcc In and N₂ molecules.", "No lower state came from starting with parallel spins."], "on_the_method": {"known_error": "On compounds with a large volume per atom in our tests, it missed measured formation enthalpies by 0.06 eV per atom and volumes by 1.7% on average. Its competing phases and elements may have used any of our builds. Put on one zero, their energies agreed within 0.13 meV per atom in nine of ten, but about one magnetic run in fifty ended in another state."}}, "run_times": {"relaxation_and_ground_state": ["The learned potential PET-MAD, first guess at the structure, which DFT may not use (5 atoms): 14 s on 4 vCPUs (AMD EPYC).", "r²SCAN+rVV10 single point, 5 runs (5 atoms): from 6 s (250 k-points, light settings) to 12 s (686 k-points) on 4 vCPUs (AMD EPYC), summing to 50 s.", "r²SCAN+rVV10 relaxation (5 atoms, 288 k-points, 4 steps): 12 s on 4 vCPUs (AMD EPYC).", "r²SCAN+rVV10 single point with band energies (5 atoms, 360 k-points, bands at 165 k-points): 13 s on 4 vCPUs (AMD EPYC).", "Together these used 5.9 vCPU-minutes."]}}